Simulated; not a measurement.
{"series": "SiN* → N* + Si*, on the clean faces of conductors", "what_changes": "the face", "about": "These values are gathered from the members' own records, and the series may have further members that aren't given here. A pair of members is compared in the methods that have both. The methods disagree on it if two put it in opposite orders, each by more than any stated margin, and it's otherwise too close to tell if one is within that margin. Signs are counted likewise. A percentage is null where the mean size is within the margin. Agreement between methods doesn't show that they're right.", "quantities": [{"quantity": "the reaction's energy, in eV", "methods_and_checks": ["Plane-wave PAW DFT. rev-vdW-DF2 made the structures and vibrations, from starts that learned potentials proposed, and r²SCAN+rVV10, optB88-vdW and RPBE are single points on those structures. optB88-vdW is close kin to rev-vdW-DF2, so their agreement shows little, and RPBE has no dispersion, so it binds large fragments too weakly. A star marks what is adsorbed. Each fragment is alone in its cell on a clean face, where a film that grows is crowded and rough. Energies are electronic, with no zero-point energy unless they say so. Against 9 binding energies of H, O and small molecules on Ru, Rh and Ir, derived from measurements, the mean absolute error was 0.33 eV (29% of the mean size) in rev-vdW-DF2, 0.49 (43%) in r²SCAN+rVV10, 0.33 (29%) in optB88-vdW and 0.29 (25%) in RPBE. In rev-vdW-DF2, all of them were too strong. RPBE's error is mostly that of NH₃ and two alkanes, which it binds too weakly or not at all. In rev-vdW-DF2, 7 differences between them of over 0.2 eV (0.61 on average) were 25% off, and 100% had the right sign. So rev-vdW-DF2 missed our pass mark (0.2 eV and 25%, with differences under 50% off and 85% right in sign). Trends between faces are barely tested. No measured case had a halogen, a precursor or a large ligand, or was on Mo or a compound. No measured case had B, Si, P, a bare cluster or a C–C scission, and the error in an energy of formation grows with each atom."], "members": [{"member": "Al₃Sc(111)", "rev-vdW-DF2": -0.17, "r²SCAN+rVV10": -0.32, "optB88-vdW": -0.24, "RPBE": -0.18}, {"member": "Al₃Ta(110)", "rev-vdW-DF2": 0.9, "r²SCAN+rVV10": 0.91, "optB88-vdW": 0.92, "RPBE": 0.82}, {"member": "Al₃Ti(110)", "rev-vdW-DF2": 0.03, "r²SCAN+rVV10": -0.01, "optB88-vdW": 0.03, "RPBE": -0.03}, {"member": "C54-TiSi₂(111)", "note": "Si* moves an atom of the slab by 0.77 Å, so it doesn't simply lie on the face as that was cut.", "rev-vdW-DF2": 0.02, "r²SCAN+rVV10": -0.05, "optB88-vdW": 0.0, "RPBE": -0.1}, {"member": "CoAl(110)", "rev-vdW-DF2": -0.17, "r²SCAN+rVV10": -0.32, "optB88-vdW": -0.07, "RPBE": -0.05}, {"member": "CoSi(100)", "note": "N* has a moment, but r²SCAN+rVV10 would make the whole slab a magnet. So that method ran without spin, and its energy includes rev-vdW-DF2's change with spin, of -0.01 eV.", "rev-vdW-DF2": 0.57, "r²SCAN+rVV10": 0.45, "optB88-vdW": 0.54, "RPBE": 0.48}, {"member": "CoSi₂(111)", "note": "N* moves an atom of the slab by 0.81 Å, so it doesn't simply lie on the face as that was cut.", "rev-vdW-DF2": 0.84, "r²SCAN+rVV10": 0.72, "optB88-vdW": 0.95, "RPBE": 0.87}, {"member": "CsCl-type RuSi(110)", "rev-vdW-DF2": 0.66, "r²SCAN+rVV10": 0.7, "optB88-vdW": 0.71, "RPBE": 0.69}, {"member": "Ir(111)", "rev-vdW-DF2": -0.65, "r²SCAN+rVV10": -0.79, "optB88-vdW": -0.61, "RPBE": -0.61}, {"member": "Ir(211)", "rev-vdW-DF2": -0.59, "r²SCAN+rVV10": -0.61, "optB88-vdW": -0.55, "RPBE": -0.68}, {"member": "IrAl(110)", "rev-vdW-DF2": 0.22, "r²SCAN+rVV10": 0.09, "optB88-vdW": 0.23, "RPBE": 0.28}, {"member": "MnP-type RhSi(011)", "rev-vdW-DF2": 0.8, "r²SCAN+rVV10": 0.91, "optB88-vdW": 0.78, "RPBE": 0.65}, {"member": "Mo(110)", "rev-vdW-DF2": -0.41, "r²SCAN+rVV10": -0.53, "optB88-vdW": -0.42, "RPBE": -0.49}, {"member": "Mo(321)", "rev-vdW-DF2": -0.45, "r²SCAN+rVV10": -0.51, "optB88-vdW": -0.44, "RPBE": -0.59}, {"member": "Mo₃Si(110)", "rev-vdW-DF2": 0.4, "r²SCAN+rVV10": 0.46, "optB88-vdW": 0.43, "RPBE": 0.3}, {"member": "NbSi₂(10-12)", "note": "N* moves an atom of the slab by 0.78 Å, so it doesn't simply lie on the face as that was cut.", "rev-vdW-DF2": 0.45, "r²SCAN+rVV10": 0.43, "optB88-vdW": 0.41, "RPBE": 0.34}, {"member": "NiAl(110)", "rev-vdW-DF2": 0.4, "r²SCAN+rVV10": 0.32, "optB88-vdW": 0.42, "RPBE": 0.45}, {"member": "NiSi(111)", "rev-vdW-DF2": -0.31, "r²SCAN+rVV10": -0.36, "optB88-vdW": -0.33, "RPBE": -0.43}, {"member": "NiSi₂(111)", "rev-vdW-DF2": 0.72, "r²SCAN+rVV10": 1.03, "optB88-vdW": 0.62, "RPBE": 0.56}, {"member": "PtSi(011)", "note": "N* moves an atom of the slab by 1.58 Å, so it doesn't simply lie on the face as that was cut.", "rev-vdW-DF2": 1.09, "r²SCAN+rVV10": 0.97, "optB88-vdW": 1.06, "RPBE": 0.92}, {"member": "Rh(111)", "rev-vdW-DF2": -0.53, "r²SCAN+rVV10": -0.66, "optB88-vdW": -0.49, "RPBE": -0.48}, {"member": "Rh(211)", "rev-vdW-DF2": -0.61, "r²SCAN+rVV10": -0.66, "optB88-vdW": -0.56, "RPBE": -0.57}, {"member": "RhAl(110)", "rev-vdW-DF2": 0.53, "r²SCAN+rVV10": 0.45, "optB88-vdW": 0.54, "RPBE": 0.63}, {"member": "Ru(0001)", "rev-vdW-DF2": -0.55, "r²SCAN+rVV10": -0.72, "optB88-vdW": -0.53, "RPBE": -0.52}, {"member": "Ru(10-15)", "rev-vdW-DF2": -0.68, "r²SCAN+rVV10": -0.74, "optB88-vdW": -0.65, "RPBE": -0.65}, {"member": "RuAl(100)", "rev-vdW-DF2": 0.26, "r²SCAN+rVV10": 0.35, "optB88-vdW": 0.29, "RPBE": 0.01}, {"member": "TaSi₂(10-12)", "note": "N* moves an atom of the slab by 0.77 Å, so it doesn't simply lie on the face as that was cut.", "rev-vdW-DF2": 0.27, "r²SCAN+rVV10": 0.23, "optB88-vdW": 0.23, "RPBE": 0.17}, {"member": "tetragonal MoSi₂(112)", "note": "SiN* moves distant atoms of the slab by up to 0.52 Å, so its energy may include a change of the face itself. N* moves distant atoms of the slab by up to 0.46 Å, so its energy may include a change of the face itself.", "rev-vdW-DF2": 0.04, "r²SCAN+rVV10": -0.02, "optB88-vdW": 0.1, "RPBE": -0.04}, {"member": "tetragonal WSi₂(112)", "note": "SiN* moves distant atoms of the slab by up to 0.49 Å, so its energy may include a change of the face itself.", "rev-vdW-DF2": 0.03, "r²SCAN+rVV10": 0.0, "optB88-vdW": 0.09, "RPBE": -0.05}, {"member": "γ-TiAl(110)", "rev-vdW-DF2": -0.08, "r²SCAN+rVV10": -0.17, "optB88-vdW": -0.09, "RPBE": -0.06}, {"member": "δ-Ni₂Si(100)", "note": "Si* moves an atom of the slab by 0.76 Å, so it doesn't simply lie on the face as that was cut.", "rev-vdW-DF2": 0.38, "r²SCAN+rVV10": 0.45, "optB88-vdW": 0.43, "RPBE": 0.23}, {"member": "θ-CuAl₂(001)", "rev-vdW-DF2": -0.86, "r²SCAN+rVV10": -0.91, "optB88-vdW": -0.87, "RPBE": -1.04}], "agreement": {"margin": 0.05, "all methods but RPBE": {"on_each_member's_sign": {"agree": 28, "disagree": 0, "too_close_to_tell": 4}, "on_each_pair's_order": {"agree": 449, "disagree": 7, "too_close_to_tell": 40}}, "all methods": {"on_each_member's_sign": {"agree": 26, "disagree": 0, "too_close_to_tell": 6}, "on_each_pair's_order": {"agree": 424, "disagree": 18, "too_close_to_tell": 54}}, "r²SCAN+rVV10 against rev-vdW-DF2": {"on_each_member's_sign": {"agree": 28, "disagree": 0, "too_close_to_tell": 4}, "on_each_pair's_order": {"agree": 453, "disagree": 5, "too_close_to_tell": 38}, "mean_difference": -0.0456, "mean_absolute_difference_as_percent_of_the_mean_size": 19.4, "mean_absolute_difference_in_changes_between_members_as_percent_of_their_mean_size": 16.1}, "optB88-vdW against rev-vdW-DF2": {"on_each_member's_sign": {"agree": 28, "disagree": 0, "too_close_to_tell": 4}, "on_each_pair's_order": {"agree": 467, "disagree": 1, "too_close_to_tell": 28}, "mean_difference": 0.0119, "mean_absolute_difference_as_percent_of_the_mean_size": 8.0, "mean_absolute_difference_in_changes_between_members_as_percent_of_their_mean_size": 8.1}, "RPBE against rev-vdW-DF2": {"on_each_member's_sign": {"agree": 26, "disagree": 0, "too_close_to_tell": 6}, "on_each_pair's_order": {"agree": 443, "disagree": 5, "too_close_to_tell": 48}, "mean_difference": -0.0537, "mean_absolute_difference_as_percent_of_the_mean_size": 19.9, "mean_absolute_difference_in_changes_between_members_as_percent_of_their_mean_size": 16.9}}}, {"quantity": "the barrier, as the rise from the reactants to the highest of them, the top and the products, in eV", "methods_and_checks": ["Plane-wave PAW DFT. rev-vdW-DF2 made the structures and vibrations, from starts that learned potentials proposed, and r²SCAN+rVV10, optB88-vdW and RPBE are single points on those structures. optB88-vdW is close kin to rev-vdW-DF2, so their agreement shows little, and RPBE has no dispersion, so it binds large fragments too weakly. A star marks what is adsorbed. Each fragment is alone in its cell on a clean face, where a film that grows is crowded and rough. Energies are electronic, with no zero-point energy unless they say so. Against 15 barriers of small molecules on Ru, Rh, Ir and NiAl, derived from measurements (three are those of functionals that match molecular beams, one of them RPBE), the mean absolute error was 0.41 eV (46% of the mean size) in rev-vdW-DF2, 0.50 (55%) in r²SCAN+rVV10, 0.35 (39%) in optB88-vdW and 0.16 (18%) in RPBE. On average rev-vdW-DF2 put the 7 from the gas 0.56 eV (77%) too low, the 5 splittings on the surface 0.29 eV (31%) too low and the 3 recombinations 0.28 eV (22%) too high. In rev-vdW-DF2, 29 differences between them of over 0.2 eV (0.87 on average) were 58% off, and 86% had the right sign. So rev-vdW-DF2 missed our pass mark (0.2 eV and 25%, with differences under 50% off and 85% right in sign). RPBE met it. Trends between faces are barely tested. No measured case had a halogen, a precursor or a large ligand, or was on Mo or a silicide. No measured case had B, Si, P, a bare cluster or a C–C scission, and the error in an energy of formation grows with each atom."], "members": [{"member": "Al₃Sc(111)", "rev-vdW-DF2": 0.86, "r²SCAN+rVV10": 0.9, "optB88-vdW": 0.83, "RPBE": 0.84}, {"member": "Al₃Ta(110)", "note": "The minimum just after the top lies 0.32 eV below the products apart, so the way back from there is that much higher.", "rev-vdW-DF2": 0.9, "r²SCAN+rVV10": 0.91, "optB88-vdW": 0.92, "RPBE": 0.83}, {"member": "Al₃Ti(110)", "rev-vdW-DF2": 0.5, "r²SCAN+rVV10": 0.54, "optB88-vdW": 0.52, "RPBE": 0.48}, {"member": "C54-TiSi₂(111)", "note": "Si* moves an atom of the slab by 0.77 Å, so it doesn't simply lie on the face as that was cut.", "rev-vdW-DF2": 0.59, "r²SCAN+rVV10": 0.66, "optB88-vdW": 0.57, "RPBE": 0.53}, {"member": "CoAl(110)", "rev-vdW-DF2": 0.75, "r²SCAN+rVV10": 0.7, "optB88-vdW": 0.75, "RPBE": 0.78}, {"member": "CoSi(100)", "note": "N* has a moment, but r²SCAN+rVV10 would make the whole slab a magnet. So that method ran without spin, and its energy includes rev-vdW-DF2's change with spin, of -0.01 eV. On a rigid slab the saddle has no imaginary mode, so its lowest one is left out of the rates.", "rev-vdW-DF2": 0.96, "r²SCAN+rVV10": 0.97, "optB88-vdW": 0.92, "RPBE": 1.03}, {"member": "CoSi₂(111)", "note": "N* moves an atom of the slab by 0.81 Å, so it doesn't simply lie on the face as that was cut. The top moves an atom of the slab by 0.95 Å, so it doesn't simply lie on the face as that was cut.", "rev-vdW-DF2": 1.26, "r²SCAN+rVV10": 1.51, "optB88-vdW": 1.28, "RPBE": 1.02}, {"member": "CsCl-type RuSi(110)", "note": "On a rigid slab the saddle has no imaginary mode, so its lowest one is left out of the rates.", "rev-vdW-DF2": 1.21, "r²SCAN+rVV10": 1.29, "optB88-vdW": 1.2, "RPBE": 1.16}, {"member": "Ir(111)", "rev-vdW-DF2": 0.23, "r²SCAN+rVV10": 0.29, "optB88-vdW": 0.22, "RPBE": 0.22}, {"member": "Ir(211)", "rev-vdW-DF2": 0.76, "r²SCAN+rVV10": 0.92, "optB88-vdW": 0.76, "RPBE": 0.7}, {"member": "IrAl(110)", "rev-vdW-DF2": 0.72, "r²SCAN+rVV10": 0.71, "optB88-vdW": 0.71, "RPBE": 0.75}, {"member": "MnP-type RhSi(011)", "rev-vdW-DF2": 1.26, "r²SCAN+rVV10": 1.48, "optB88-vdW": 1.26}, {"member": "Mo(110)", "rev-vdW-DF2": 0.3, "r²SCAN+rVV10": 0.3, "optB88-vdW": 0.31, "RPBE": 0.27}, {"member": "Mo(321)", "rev-vdW-DF2": 0.37, "r²SCAN+rVV10": 0.44, "optB88-vdW": 0.4, "RPBE": 0.32}, {"member": "Mo₃Si(110)", "rev-vdW-DF2": 0.76, "r²SCAN+rVV10": 0.87, "optB88-vdW": 0.83, "RPBE": 0.79}, {"member": "NbSi₂(10-12)", "note": "N* moves an atom of the slab by 0.78 Å, so it doesn't simply lie on the face as that was cut.", "rev-vdW-DF2": 1.07, "r²SCAN+rVV10": 1.07, "optB88-vdW": 1.03, "RPBE": 1.03}, {"member": "NiAl(110)", "rev-vdW-DF2": 1.02, "r²SCAN+rVV10": 1.05, "optB88-vdW": 1.0, "RPBE": 1.04}, {"member": "NiSi(111)", "note": "The minimum just after the top lies 0.22 eV below the products apart, so the way back from there is that much higher.", "rev-vdW-DF2": 0.83, "r²SCAN+rVV10": 0.9, "optB88-vdW": 0.84, "RPBE": 0.76}, {"member": "NiSi₂(111)", "note": "The top moves an atom of the slab by 1.16 Å, so it doesn't simply lie on the face as that was cut.", "rev-vdW-DF2": 1.08, "r²SCAN+rVV10": 1.31, "optB88-vdW": 1.07, "RPBE": 1.03}, {"member": "PtSi(011)", "note": "N* moves an atom of the slab by 1.58 Å, so it doesn't simply lie on the face as that was cut. The top moves an atom of the slab by 1.3 Å, so it doesn't simply lie on the face as that was cut.", "rev-vdW-DF2": 1.35, "r²SCAN+rVV10": 1.51, "optB88-vdW": 1.25, "RPBE": 1.47}, {"member": "Rh(111)", "rev-vdW-DF2": 0.29, "r²SCAN+rVV10": 0.33, "optB88-vdW": 0.31, "RPBE": 0.29}, {"member": "Rh(211)", "rev-vdW-DF2": 0.77, "r²SCAN+rVV10": 0.89, "optB88-vdW": 0.77, "RPBE": 0.72}, {"member": "RhAl(110)", "note": "On the lowest proposed path DFT couldn't converge this step's saddle, so the barrier is only an estimate, which may be too high or too low.", "r²SCAN+rVV10": 1.17, "optB88-vdW": 1.14, "RPBE": 1.23}, {"member": "Ru(0001)", "rev-vdW-DF2": 0.33, "r²SCAN+rVV10": 0.36, "optB88-vdW": 0.34, "RPBE": 0.34}, {"member": "Ru(10-15)", "rev-vdW-DF2": 0.77, "r²SCAN+rVV10": 0.88, "optB88-vdW": 0.77, "RPBE": 0.76}, {"member": "RuAl(100)", "rev-vdW-DF2": 1.29, "r²SCAN+rVV10": 1.28, "optB88-vdW": 1.31, "RPBE": 1.39}, {"member": "TaSi₂(10-12)", "note": "N* moves an atom of the slab by 0.77 Å, so it doesn't simply lie on the face as that was cut.", "rev-vdW-DF2": 1.03, "r²SCAN+rVV10": 1.04, "optB88-vdW": 0.98, "RPBE": 0.99}, {"member": "tetragonal MoSi₂(112)", "note": "SiN* moves distant atoms of the slab by up to 0.52 Å, so its energy may include a change of the face itself. N* moves distant atoms of the slab by up to 0.46 Å, so its energy may include a change of the face itself. On a rigid slab the saddle has no imaginary mode, so its lowest one is left out of the rates.", "rev-vdW-DF2": 0.56, "r²SCAN+rVV10": 0.58, "optB88-vdW": 0.63, "RPBE": 0.52}, {"member": "tetragonal WSi₂(112)", "note": "SiN* moves distant atoms of the slab by up to 0.49 Å, so its energy may include a change of the face itself. On a rigid slab the saddle has no imaginary mode, so its lowest one is left out of the rates.", "rev-vdW-DF2": 0.52, "r²SCAN+rVV10": 0.55, "optB88-vdW": 0.58, "RPBE": 0.49}, {"member": "γ-TiAl(110)", "rev-vdW-DF2": 0.29, "r²SCAN+rVV10": 0.33, "optB88-vdW": 0.27, "RPBE": 0.33}, {"member": "δ-Ni₂Si(100)", "note": "Si* moves an atom of the slab by 0.76 Å, so it doesn't simply lie on the face as that was cut.", "rev-vdW-DF2": 0.95, "r²SCAN+rVV10": 1.04, "optB88-vdW": 1.03, "RPBE": 0.96}, {"member": "θ-CuAl₂(001)", "note": "On a rigid slab the saddle has no imaginary mode, so its lowest one is left out of the rates.", "rev-vdW-DF2": 0.42, "r²SCAN+rVV10": 0.48, "optB88-vdW": 0.47, "RPBE": 0.3}]}]}